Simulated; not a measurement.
{"formula": "LaPd2Sn2", "space_group": "C2/m", "property": "relaxed structure and formation energy", "method": {"name": "r²SCAN", "program": "dft", "known_error": "On alloys and other crystals with few anions or none in our tests, it missed measured formation enthalpies by 0.05 eV per atom and volumes by 1.5% on average. Its competing phases and elements may have used any of our builds. Put on one zero, their energies agreed within 0.13 meV per atom in nine of ten, but about one magnetic run in fifty ended in another state."}, "notes": ["A learned potential took the relaxation's first steps, and DFT finished it. No distortion of lower symmetry was looked for, except any that an order of spins or orbitals brings, so the crystal may be unstable against one.", "The values with spin–orbit coupling rest on a further run, with no atom moved. All the others leave it out.", "The hull is built from a list of measured and predicted phases of these elements, in the same method. Most of those were relaxed by a learned potential and then loosely by DFT, which in a few left the potential's cell as it was.", "In our tests the cohesive energies of 22 transition metals missed by 0.4 eV per atom on average, and a compound carries its elements' errors in proportion.", "The states at the Fermi level are averaged over about 0.1 eV.", "The formation energy is relative to double hcp La, fcc Pd (ferromagnetic in r²SCAN, unlike the real metal; the moments lower that metal by about 10 meV per Pd atom) and grey Sn.", "r²SCAN puts grey tin, the reference for Sn, about 0.1 eV per atom too far below white tin, the metal (against the real difference in Mehl et al., arXiv:2010.07168). So a metal's formation energy can be about 0.1 eV too high for each Sn atom, as our fit to measured intermetallics also finds, with a wide scatter. That changes its energy above the hull only where elemental Sn is a competing phase."], "values": {"formation_energy_eV_per_atom": -0.833, "energy_above_hull_meV_per_atom": 29, "cohesive_energy_eV_per_atom": 4.56, "band_gap_eV": 0.0, "states_at_fermi_level_per_eV_per_atom": 0.5, "unenhanced_sommerfeld_coefficient_mJ_per_K2_per_mol_of_atoms": 1.19, "density_g_per_cm3": 8.46, "volume_Å3_per_atom": 23.12, "magnetic_order": "none", "formation_energy_with_spin_orbit_eV_per_atom": -0.83, "band_gap_with_spin_orbit_eV": 0.0, "states_at_fermi_level_with_spin_orbit_per_eV_per_atom": 0.51, "dimensions_of_bonding": 3, "is_polar": false, "nearest_neighbours_Å": {"Pd–Sn": 2.65, "La–Pd": 3.34}, "neighbours": {"La": "8 Pd (4 at 3.34 and 4 at 3.72 Å) and 8 Sn (2 at 3.44, 2 at 3.64 and 4 at 3.69 Å) [2 more Sn at 3.84 Å]", "Pd": "4 Sn (2 at 2.65 and 2 at 2.67 Å), 1 Pd at 2.90 Å and 4 La (2 at 3.34 and 2 at 3.72 Å) [2 more Pd at 3.28 Å]", "Sn": "4 Pd (2 at 2.65 and 2 at 2.67 Å), 1 Sn at 2.86 Å and 4 La (1 at 3.44, 1 at 3.64 and 2 at 3.69 Å) [1 more Sn at 3.63 Å]"}, "lowest_mixture_of_other_formulas": [{"formula": "La3Pd4Sn6", "space_group": "Pnma", "share_of_atoms": 0.52, "formation_energy_eV_per_atom": -0.867, "structure_is_from": "the Materials Project"}, {"formula": "LaPd3Sn2", "space_group": "Pnma", "share_of_atoms": 0.48, "formation_energy_eV_per_atom": -0.813, "structure_is_by_analogy": true}], "energy_above_that_mixture_meV_per_atom": 8}, "structure": {"cell": {"a": 6.474, "b": 6.812, "c": 6.015, "beta": 119.35}, "sites": [["La", "2a", 0, 0, 0], ["Pd", "4h", 0, 0.2126, 0.5], ["Sn", "4i", 0.393, 0, 0.728]], "relaxed_in": "r²SCAN", "before_relaxation": {"source": "a calculated one from the Alexandria database", "space_group": "C2/m", "cell": {"a": 6.493, "b": 6.915, "c": 6, "beta": 119.23}, "sites": [["La", "2a", 0, 0, 0], ["Pd", "4h", 0, 0.2104, 0.5], ["Sn", "4i", 0.3952, 0, 0.7267]]}}, "notes_on_the_results": {"notes": ["The crystal lies 29 meV per atom above another structure of this formula, one built by analogy with a form of CePd₂Sn₂, in space group P4/nmm. That structure has a formation energy of −0.861 eV per atom and 22.7 Å³ per atom, and is listed with 10 atoms in its primitive cell. On its own mesh of k-points, that structure's gap is zero in r²SCAN.", "No lower state came from starting with parallel or opposed spins."]}, "run_times": {"relaxation_and_ground_state": ["The learned potential PET-MAD, first guess at the structure, which DFT may not use (5 atoms): 11 s on 4 vCPUs (Intel Xeon).", "r²SCAN single point, 7 runs (5 atoms): from 11 s (288 k-points, light settings) to 32 s (768 k-points) on 4 vCPUs (Intel Xeon), summing to 2.2 min.", "r²SCAN single point, 4 runs (10 atoms, 144 k-points, spin-polarised, light settings): 6 to 14 s each on 16 vCPUs, summing to 45 s.", "r²SCAN relaxation, 2 runs (5 atoms): 12 s (360 k-points, 6 steps) and 23 s (768 k-points, 4 steps) on 16 vCPUs (Intel Xeon).", "r²SCAN single point with band energies (5 atoms, 384 k-points, bands at 521 k-points): 22 s on 16 vCPUs (Intel Xeon).", "r²SCAN single point with density of states (5 atoms, 180 k-points, 1,440-point k-mesh for the density of states): 6 s on 16 vCPUs (Intel Xeon).", "r²SCAN+SOC single point with density of states (5 atoms, 180 k-points, 1,440-point k-mesh for the density of states): 45 s on 16 vCPUs (Intel Xeon).", "Together these used 50 vCPU-minutes."]}}